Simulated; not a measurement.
{"formula": "LuCuO2", "space_group": "R-3m", "property": "infrared spectrum", "method": {"name": "r²SCAN, from the harmonic vibrations at Γ and the Born charges", "program": "dft", "known_error": "In our tests of r²SCAN on 200 measured infrared and Raman lines of 41 crystals, half of the frequencies were within 1.6% and nine in ten within 7%, soft ones worst, but no intensity was compared with a measurement."}, "notes": ["By symmetry, the optical modes are A1g + Eg, seen in Raman spectra alone; and 2A2u + 2Eu, seen in infrared spectra alone.", "Only a few kinds of bond are examined in naming a mode's motion, so it may also stretch others.", "The lines are at their harmonic, transverse frequencies. Stability away from Γ wasn't calculated. Intensities are areas, averaged over directions and for a mole of the formula as it's written. A relative one has the largest as 100, and is null where symmetry forbids the line. Brackets give the direction of the field that is absorbed. Only the main shares of the kinetic energy are given.", "The remaining notes are on the crystal's structure and ground state.", "r²SCAN binds monovalent Cu in oxides too weakly against divalent Cu and the metal, by about 0.1 eV for each Cu atom in our test against measurement. So it makes Cu₂O unstable against CuO and Cu, though the real one is stable.", "r²SCAN puts Cu's and Ag's filled d levels too high, so such a compound's gap is typically 0.8 to 1.5 eV too narrow, and can close."], "structure": {"cell": {"a": 3.427, "c": 17.074}, "sites": [["Lu", "3a", 0, 0, 0], ["Cu", "3b", 0, 0, 0.5], ["O", "6c", 0, 0, 0.3937]], "relaxed_in": "r²SCAN", "starting_structure": "a calculated one, made by putting other elements into a structure from the Materials Project or the Crystallography Open Database and relaxing it with the learned potential PET-OMat"}, "values": {"infrared_active_lines": 4, "strongest_line_cm-1": 318, "its_intensity_km_per_mol": 1254, "total_intensity_km_per_mol": 2059, "highest_polar_longitudinal_frequency_cm-1": 722, "lines": [{"frequency_cm-1": 113, "symmetry": "Eu (⊥ c)", "relative_intensity": 4, "raman_active": false, "kinetic_energy": "Cu 73%, Lu 27%"}, {"frequency_cm-1": 225, "symmetry": "A2u (∥ c)", "relative_intensity": 9, "raman_active": false, "kinetic_energy": "Cu 51%, Lu 35%", "motion": "shifts CuO₂ groups"}, {"frequency_cm-1": 318, "symmetry": "Eu (⊥ c)", "relative_intensity": 100, "raman_active": false, "kinetic_energy": "O 88%", "motion": "bends CuO₂ groups"}, {"frequency_cm-1": 396, "symmetry": "Eg", "relative_intensity": null, "raman_active": true, "kinetic_energy": "O 100%", "motion": "turns CuO₂ groups"}, {"frequency_cm-1": 618, "symmetry": "A2u (∥ c)", "relative_intensity": 52, "raman_active": false, "kinetic_energy": "O 74%, Cu 25%", "motion": "stretches Cu–O antisymmetrically"}, {"frequency_cm-1": 691, "symmetry": "A1g", "relative_intensity": null, "raman_active": true, "kinetic_energy": "O 100%", "motion": "stretches Cu–O symmetrically"}]}, "ground_state": {"method": "r²SCAN", "program": "dft", "energy_above_hull_meV_per_atom": 31, "magnetic_order": "none"}, "notes_on_the_results": {"notes": ["The Born charges, as means over directions and each element's atoms, are 3.88 for Lu, 0.52 for Cu and −2.20 for O. A line's dipole needn't follow from the mean Born charges, since their principal values run from 0.08 to 1.40 for Cu."]}, "run_times": {"this_property": ["r²SCAN DFPT Γ-point phonons, permittivity and Born charges with their ground state (4 atoms, 256 k-points, further k-points of its own for the field's response): 22 s on 4 vCPUs (AMD EPYC)."]}}